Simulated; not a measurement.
{"formula": "Sr3Ga3Ge2SbO14", "space_group": "P321", "property": "pair of antisites", "of": {"defect": "Ga and Ge on each other's sites", "charge": 0}, "method": {"name": "r²SCAN supercell, relaxed in a fixed cell", "program": "dft", "known_error": "It wasn't checked against measurement; in our tests larger cells changed it by up to 0.52 eV, and may change it by more where the two atoms aren't neighbours or leave their sites."}, "notes": ["Two nearby atoms of unlike elements, from among Ga, Ge, Sb and Sr, were exchanged in a supercell of 138 atoms that repeats every 10.3 Å, and all atoms were relaxed in the fixed cell.", "Only the neutral defect was calculated, though in a crystal with a gap a charged one may cost less.", "The values leave out spin–orbit coupling.", "The remaining notes are on the crystal's structure and ground state.", "The gap in r²SCAN is typically 20 to 30% too narrow, by our tests."], "structure": {"cell": {"a": 8.38, "c": 5.13}, "sites": [["Sr", "3e", 0.4284, 0, 0], ["Ga", "3f", 0.7548, 0, 0.5], ["Ge", "2d", "1/3", "2/3", 0.4715], ["Sb", "1a", 0, 0, 0], ["O", "2d", "1/3", "2/3", 0.8059], ["O", "6g", 0.0897, 0.2187, 0.769], ["O", "6g", 0.16, 0.6974, 0.3239]], "relaxed_in": "r²SCAN", "starting_structure": "a calculated one from the Materials Cloud three-dimensional crystals database, as copied in the data set Massive Atomic Diversity"}, "values": {"energy_to_exchange_two_nearby_atoms_eV": 0.8}, "ground_state": {"method": "r²SCAN", "program": "dft", "energy_above_hull_meV_per_atom": 0, "magnetic_order": "none"}, "notes_on_the_results": {"notes": ["The cheapest pair is Ga–Ge (3.23 Å), whose exchange takes 0.80 eV.", "The mean distance to the atoms that were nearest to each site goes from 1.85 to 1.77 Å with Ge on Ga's site (4 O) and from 1.75 to 1.84 Å with Ga on Ge's site (4 O).", "The crystal's gap in r²SCAN is 3.92 eV, and the swap leaves 2.0 electrons in it, about 0.4 eV above the valence band. Further filled levels lie up to about 0.3 eV above the valence band.", "A learned potential (PET-OMat) gave DFT its first guesses, and found no other low minimum by pushing the atoms around this pair, leaving aside any in which it goes back. Also relaxed: Ga–Sb (3.29 Å), 0.92 eV higher. Further pairs were relaxed only with that potential, which puts Ge–Sb (5.55 Å), Ge–Sb (5.41 Å), Ga–Sr (4.04 Å) and 4 more higher, though it can misrank them."]}, "run_times": {"this_property": ["The learned potential PET-OMat, relaxations of a supercell with an antisite pair (138 atoms, 9 defect positions): 3.0 min on 16 vCPUs (AMD EPYC).", "r²SCAN relaxation in a fixed cell, 3 runs (138 atoms, 2×2×2 k-mesh): from 66 s (5 steps) to 92 s (6 steps) on 16 vCPUs (AMD EPYC), summing to 3.9 min.", "r²SCAN single point, 5 runs (138 atoms): from 64 s (12 k-points) to 2.0 min (2×2×2 k-mesh, spin-polarised) on 16 vCPUs (AMD EPYC), summing to 7.7 min.", "r²SCAN single point, 2 runs (23 atoms): 9 s (48 k-points) and 11 s (72 k-points) on 4 vCPUs (AMD EPYC).", "Together these used 3.9 vCPU-hours.", "Its runs, timed or not, include those on the perfect crystal."]}}